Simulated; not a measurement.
{"formula": "BiSeI", "space_group": "Pnma", "property": "relaxed structure and ground state", "method": {"name": "BEEF-vdW", "program": "VASP 6.6.1", "in_general": "The crystal is relaxed with density functional theory in VASP, a plane-wave PAW code, using BEEF-vdW, a nonlocal van der Waals functional that was trained on molecules, solids and surfaces, with spin. DFT starts from a learned potential's guess (PET-MAD or PET-OMat) where that lies near the starting structure, and from the starting structure too where the guess goes far. A few collinear magnetic orders are tried wherever a moment survives, and the relaxation keeps the starting symmetry unless such an order lowers it. All this is at 0 K, for perfectly ordered crystals, without zero-point energy, spin–orbit coupling or a Hubbard U. VASP gives the energies, forces and stresses, and our own optimiser moves the atoms and the cell, with the stress corrected for the finite cutoff.", "caveats": ["Spin–orbit coupling, which is left out, may narrow or close this gap. In our tests on 266 insulators with bismuth, pooled over methods from PBE and r²SCAN to hybrids and G₀W₀, it took 0.45 eV off the gap in the median, and up to 1.7."]}, "structure": {"cell": {"a": 9.168, "b": 4.318, "c": 11.504}, "sites": [["Bi", "4c", 0.1068, 0.25, 0.1268], ["Se", "4c", 0.329, 0.25, 0.4634], ["I", "4c", 0.026, 0.25, 0.6872]], "relaxed_in": "BEEF-vdW", "starting_structure": "a measured one from the Crystallography Open Database", "before_relaxation": {"space_group": "Pnma", "cell": {"a": 8.697, "b": 4.221, "c": 10.574}, "sites": [["Bi", "4c", 0.1285, 0.25, 0.1275], ["Se", "4c", 0.3306, 0.25, 0.4485], ["I", "4c", 0.0149, 0.25, 0.6718]]}}, "values": {"volume_Å3_per_atom": 37.95, "density_g_per_cm3": 6.05, "formation_energy_eV_per_atom": -0.433, "band_gap_eV": 1.62, "least_direct_gap_eV": 1.63, "magnetic_order": "none"}, "measured": ["Measured at an unlisted temperature: a = 8.697 Å, b = 4.221 Å and c = 10.574 Å (Braun and DiSalvo, Acta Crystallographica C, 2000; COD 2010577). The relaxed volume is 17.3% larger. In the measured cell, the relaxed fractional coordinates put every atom within 0.19 Å of its measured place."], "notes_on_the_results": {"notes": ["Relaxed BiSeI: space group Pnma, 12 atoms in the primitive cell, 37.95 Å³ per atom, 6.05 g/cm³", "Neighbours: Bi has 3 Se (1 at 2.75 and 2 at 2.92 Å) and 2 I at 3.27 Å. Se has 3 Bi (1 at 2.75 and 2 at 2.92 Å). I has 2 Bi at 3.27 Å (83° apart).", "The strongest bonds, judged by their lengths, form chains, and the shortest contact between those is Se–I at 3.79 Å.", "Formation energy: −0.433 eV per atom, from rhombohedral Bi (space group R-3m), trigonal Se (space group P3_121) and solid I₂ (space group Cmce).", "Magnetism: no moments survive from a start with parallel spins.", "Band gap (BEEF-vdW): 1.62 eV, indirect, from a point near k = (0, 0, 0.39) to a point near k = (0.31, 0, 0.38). At their nearest, the two edges' k-points lie 0.21 Å⁻¹ apart. The least direct gap is 1.63 eV, at a point near k = (0.28, 0, 0.35). Spin–orbit coupling, which is left out, may narrow or close this gap. In our tests on 266 insulators with bismuth, pooled over methods from PBE and r²SCAN to hybrids and G₀W₀, it took 0.45 eV off the gap in the median, and up to 1.7. Here k is in the reciprocal axes of the conventional cell."]}, "run_times": {"this_calculation": ["VASP, BEEF-vdW single point (12 atoms, 12 k-points, spin-polarised, light settings): 96 s on 16 vCPUs (AMD EPYC).", "The learned potential PET-OMat, finite-difference Hessian to precondition DFT's relaxation, 2 runs (12 atoms): 8 to 9 s each on 4 vCPUs (AMD EPYC).", "VASP, BEEF-vdW relaxation, 2 runs (12 atoms): 7.9 min (12 k-points, 6 steps) and 8.3 min (60 k-points, 3 steps) on 16 vCPUs (AMD EPYC).", "VASP, BEEF-vdW single point with band energies (12 atoms, 24 k-points, bands at 123 k-points): 8.5 min on 16 vCPUs (AMD EPYC).", "Together these used 7.0 vCPU-hours."]}}